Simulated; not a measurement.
{"formula": "CeGdO2I2", "space_group": "P4mm", "property": "relaxed structure and formation energy", "method": {"name": "r²SCAN+rVV10", "program": "our DFT code", "known_error": "On layered crystals in our tests, it missed measured formation enthalpies by 0.08 eV per atom and volumes by 1.9% on average. Its competing phases and elements may have used any of our builds. Put on one zero, their energies agreed within 0.13 meV per atom in nine of ten, but about one magnetic run in fifty ended in another state."}, "notes": ["The values with spin–orbit coupling rest on a further run, with no atom moved and the spins started along c. All the others leave it out. In our tests on six compounds, our DFT code and VASP differed by 0.01 eV per atom on average in the coupling's effect on the formation energy.", "The hull is built from a list of measured and predicted phases of these elements, in the same method. Most of those were relaxed by a learned potential and then loosely by DFT, which in a few left the potential's cell as it was.", "A label such as I1 counts that element's sites, in the structure's order.", "Our list of phases has no other structure of this formula, so none was compared.", "r²SCAN leaves the 4f electron of trivalent Ce at the Fermi level, which can make an insulator a metal. A partly filled 4f shell has several states in r²SCAN, and a calculation can end in one that is up to 0.1 eV per atom above the lowest.", "Its gap is called direct or indirect in the zone of the magnetic cell, which is twice as large as the crystal's primitive cell and folds its bands.", "Beside the open 4f shell of trivalent Ce, Eu or Yb, the gap in r²SCAN+rVV10 usually opens at the 4f levels, and was 4 to 8 times too narrow in our tests on five oxides.", "r²SCAN+rVV10 can choose the wrong magnetic order, or give one to a crystal that really has none.", "The moment on Ce is the spin alone, without the orbital moment, which opposes the spin and is usually larger."], "structure": {"cell": {"a": 4.034, "c": 9.175}, "sites": [["Ce", "1a", 0, 0, 0], ["Gd", "1b", 0.5, 0.5, 0.25], ["O", "2c", 0.5, 0, 0.1309], ["I", "1a", 0, 0, 0.4524], ["I", "1b", 0.5, 0.5, 0.7948]], "relaxed_in": "r²SCAN+rVV10", "before_relaxation": {"source": "a calculated one from the Open Quantum Materials Database", "space_group": "P4mm", "cell": {"a": 4.056, "c": 9.285}, "sites": [["Ce", "1a", 0, 0, 0], ["Gd", "1b", 0.5, 0.5, 0.2507], ["O", "2c", 0.5, 0, 0.1346], ["I", "1a", 0, 0, 0.4554], ["I", "1b", 0.5, 0.5, 0.7937]]}}, "values": {"formation_energy_eV_per_atom": -2.987, "energy_above_hull_meV_per_atom": 8, "cohesive_energy_eV_per_atom": 5.86, "band_gap_eV": 0.72, "gap_is_direct": false, "least_direct_gap_eV": 0.77, "density_g_per_cm3": 6.49, "volume_Å3_per_atom": 24.88, "magnetic_order": "antiferromagnetic", "kind_of_order_is_decided_in_this_method": true, "net_moment_μB_per_formula_unit": 0.0, "formation_energy_with_spin_orbit_eV_per_atom": -2.976, "band_gap_with_spin_orbit_eV": 0.69, "dimensions_of_bonding": 2, "is_polar": true, "nearest_neighbours_Å": {"Gd–O": 2.29, "Ce–O": 2.35, "Gd–I": 3.4, "Ce–I": 3.42}, "neighbours": {"Ce": "4 O at 2.35 Å and 4 I at 3.42 Å [CeO₄I₄ square antiprism; 1 more I at 4.15 Å]", "Gd": "4 O at 2.29 Å and 4 I at 3.40 Å [GdO₄I₄ square antiprism; 1 more I at 4.18 Å]", "O": "2 Gd at 2.29 Å and 2 Ce at 2.35 Å", "I1": "4 Gd at 3.40 Å", "I2": "4 Ce at 3.42 Å"}, "shortest_distances_of_other_pairs_Å": {"Ce–Gd": 3.66}, "lowest_mixture_of_other_formulas": [{"formula": "CeOI", "space_group": "P4/nmm", "share_of_atoms": 0.5, "formation_energy_eV_per_atom": -2.994, "structure_is_by_analogy": true}, {"formula": "GdOI", "space_group": "P4/nmm", "share_of_atoms": 0.5, "formation_energy_eV_per_atom": -2.996, "structure_is_by_analogy": true}], "energy_above_that_mixture_meV_per_atom": 8}, "notes_on_the_results": {"notes": ["DFT reaches this structure both by itself and after a learned potential has taken the relaxation's first steps. No distortion of lower symmetry was looked for, except any that an order of spins or orbitals brings, so the crystal may be unstable against one.", "Through its 4 O and 4 I, Ce shares faces with 4 Ce, edges with 4 Gd, and corners with 4 Ce. Through its 4 O and 4 I, Gd shares faces with 4 Gd, edges with 4 Ce, and corners with 4 Gd.", "The strongest bonds, judged by their lengths, form layers, and the shortest contact between those is I–I at 4.24 Å.", "The formation energy is relative to fcc Ce, ferromagnetic hcp Gd, O₂ molecules and solid I₂."]}, "run_times": {"relaxation_and_ground_state": ["The learned potential PET-OMat, first guess at the structure, which DFT may not use (6 atoms): 14 s on 4 vCPUs (Intel Xeon).", "Our DFT code, r²SCAN+rVV10 single point, 9 runs (spin-polarised): from 38 s (6 atoms, 64 k-points) to 2.3 min (12 atoms, 64 k-points, light settings) on 4 vCPUs (AMD EPYC), summing to 9.9 min.", "Our DFT code, r²SCAN+rVV10 single point, 2 runs (spin-polarised, light settings): 61 s (12 atoms, 64 k-points) and 70 s (24 atoms, 32 k-points) on 16 vCPUs.", "Our DFT code, r²SCAN+rVV10 relaxation, 2 runs (6 atoms, spin-polarised): 28 s (256 k-points, 2 steps) and 87 s (147 k-points, 10 steps) on 16 vCPUs (AMD EPYC).", "Our DFT code, r²SCAN+rVV10 relaxation (6 atoms, 64 k-points, spin-polarised, 6 steps): 97 s on 4 vCPUs (AMD EPYC).", "Our DFT code, r²SCAN+rVV10 relaxation, 2 runs (12 atoms, spin-polarised): 20 s (126 k-points, 2 steps) and 60 s (72 k-points, 6 steps) on 16 vCPUs.", "Our DFT code, r²SCAN+rVV10 single point with band energies, 3 runs (12 atoms, spin-polarised): from 9 s (48 k-points, bands at 14 k-points) to 50 s (126 k-points, bands at 151 k-points) on 16 vCPUs, summing to 1.7 min.", "Our DFT code, r²SCAN+rVV10+SOC single point with band energies (12 atoms, 48 k-points, bands at 14 k-points): 3.1 min on 16 vCPUs (Intel Xeon).", "Together these used 3.5 vCPU-hours."]}}